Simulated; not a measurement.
{"formula": "MgB2C2", "space_group": "Pnnm", "property": "dielectric response", "method": {"name": "r²SCAN perturbation theory, at 0 K", "program": "dft", "known_error": "In our tests against measurements, in r²SCAN, electronic permittivities of main-group and closed-shell compounds were typically 4% too high (65 crystals), and static ones under 20 were 4% off (85, mostly measured at room temperature)."}, "notes": ["The indices and the reflectance, at normal incidence, hold well below the gap and above the vibrations, and the polarisability is by Clausius and Mossotti's relation. A single permittivity is a mean over directions, and the single index and the reflectance follow from the mean electronic permittivity. The principal indices are listed lowest first, and the birefringence is their spread.", "Tensors have x along a and y in the plane of a and b, and a Born tensor is that of the atom at its site's listed position, with a row for each direction of the field.", "The listed frequencies are harmonic, at Γ and transverse, with each degenerate set given once. Stability away from Γ wasn't calculated.", "The remaining notes are on the crystal's structure and ground state.", "The gap in r²SCAN is typically 20 to 30% too narrow, by our tests."], "caution": "Some of these results are doubtful; see the notes after them.", "structure": {"cell": {"a": 4.616, "b": 7.204, "c": 2.766}, "sites": [["Mg", "2a", 0, 0, 0], ["B", "4g", 0.3819, 0.23, 0], ["C", "4g", 0.2869, 0.7205, 0]], "relaxed_in": "r²SCAN", "starting_structure": "a calculated one from the Materials Project"}, "values": {"static_permittivity": 12.0, "electronic_permittivity": 7.71, "ionic_permittivity": 4.3, "refractive_index": 2.78, "principal_refractive_indices": [2.388, 2.874, 3.026], "birefringence": 0.638, "reflectance_below_the_gap": 0.221, "electronic_polarisability_Å3_per_formula_unit": 7.59, "static_permittivity_tensor": [[14.6, 0, 0], [0, 9.46, 0], [0, 0, 11.9]], "electronic_permittivity_tensor": [[9.16, 0, 0], [0, 5.7, 0], [0, 0, 8.26]], "born_charges_e": [{"site": "Mg", "mean": 2.0, "tensor": [[1.63, -0.6, 0], [0.18, 2.62, 0], [0, 0, 1.74]]}, {"site": "B", "mean": 1.54, "tensor": [[2.26, -0.03, 0], [0.3, 0.28, 0], [0, 0, 2.07]]}, {"site": "C", "mean": -2.54, "tensor": [[-3.08, 0.5, 0], [0.13, -1.59, 0], [0, 0, -2.94]]}], "infrared_active_frequencies_cm-1": [220, 221, 311, 369, 404, 467, 718, 782, 1027, 1078, 1141, 1160], "permittivity_that_each_adds": [0.85, 0.03, 0.63, 0.16, 1.1, 0.11, 0.08, 0.1, 0.0, 0.01, 0.6, 0.62], "other_optical_frequencies_cm-1": [152, 188, 250, 322, 408, 529, 530, 700, 804, 1025, 1034, 1034, 1062, 1142, 1164], "highest_polar_longitudinal_frequency_cm-1": 1275}, "ground_state": {"method": "r²SCAN", "program": "dft", "energy_above_hull_meV_per_atom": 0, "magnetic_order": "none"}, "notes_on_the_results": {"notes": ["The k-mesh may be coarse for the vibrations. It wasn't refined further, since a small error in their forces would change the static permittivity by under 4%.", "Of the 4.30 that the ions add to the mean permittivity, 1.10 comes from the vibration at 404 cm⁻¹ (kinetic energy 65% Mg, 24% C and 11% B), 0.85 from that at 220 cm⁻¹ (64% Mg, 22% B and 14% C) and 0.63 from that at 311 cm⁻¹ (65% Mg, 17% B and 17% C). The polar vibrations' mean frequency, weighted by what each adds and taken over inverse squares, is 354 cm⁻¹.", "The lowest optical vibration's kinetic energy is 51% C and 49% B, and the highest one's 56% B and 44% C.", "The structure's symmetry forbids piezoelectricity."]}, "run_times": {"this_property": ["r²SCAN DFPT Γ-point phonons, permittivity and Born charges with their ground state (10 atoms, 168 k-points, further k-points of its own for the field's response): 17 s on 16 vCPUs (AMD EPYC)."]}}